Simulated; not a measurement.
{"formula": "Ni4PdPt", "space_group": "F-43m", "property": "band gap", "method": {"name": "HSE06, without phonons or spin–orbit coupling", "program": "dft", "known_error": "In our tests HSE06 closed several narrow gaps, of up to 0.3 eV, and an optical one of 0.75 eV. A zero can also be false where the real crystal has a lower symmetry."}, "notes": ["The remaining notes are on the crystal's structure and ground state.", "r²SCAN can give a metal moments that are too large, or that the real one lacks, and can choose the wrong order."], "structure": {"cell": {"a": 6.619}, "sites": [["Ni", "16e", 0.6248, 0.6248, 0.6248], ["Pd", "4a", 0, 0, 0], ["Pt", "4c", 0.25, 0.25, 0.25]], "relaxed_in": "r²SCAN", "starting_structure": "a calculated one from the Alexandria database"}, "values": {"band_gap_eV": 0.0}, "ground_state": {"method": "r²SCAN", "program": "dft", "energy_above_hull_meV_per_atom": 101, "band_gap_eV": 0.0, "band_gap_with_spin_orbit_eV": 0.0, "magnetic_order": "ferromagnetic"}, "notes_on_the_results": {"notes": ["Neither spin has a gap at the Fermi level in HSE06."]}, "run_times": {"this_property": ["HSE06 single point with band energies (6 atoms, 6×6×6 k-mesh, bands at 6 k-points, spin-polarised): 3.2 min on 16 vCPUs (Intel Xeon).", "HSE06 single point (6 atoms, 6×6×6 k-mesh, spin-polarised): 56 s on 16 vCPUs (Intel Xeon).", "Together these used 66 vCPU-minutes."]}}